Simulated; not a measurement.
{"material": "amorphous SiO₂/largely crystalline HfO₂ with an oxide layer of 50% Hg and 50% Yb", "family": "dipole layers between amorphous silica and largely crystalline hafnia", "design": {"dopant": "Yb", "codopant": "Hg", "share": 50}, "added_cations_1e14_per_cm2": {"Hg": 3.63, "Yb": 3.63}, "method": "Learned potentials made this structure. NEP89 quenched the two films, and PET-MAD relaxed them, and then, with every mass set to 25 u, melted the middle of the stack at 5000 K, held it at 3200 K for 4.5 ps, cooled it to 1400 K in 9 ps and then to 100 K, and relaxed it. r²SCAN in VASP at 420 eV (PAW, Γ point, dipole correction) then relaxed it for up to 12 steps, towards 0.12 eV/Å. Atoms tagged 0 stayed where the potentials put them, and those tagged 2 moved as one body. A threshold shift is the vacuum step of a blank, which is the same stack with a layer of HfO₂, less this stack's. The learned potential is poor for open 4f shells, so it melted Lu in place of Yb, and only the DFT relaxation tells the two apart. There Yb is trivalent, with its 4f electrons held in the core, so their levels are left out of the gap. Our DFT code has no PAW file of Eu, Gd or Yb with 4f in the core, so VASP calculated these cells. The undoped ones are our DFT code's.", "check_against_measurements": "This method missed its check: for six elements, differences between mean shifts were 0.32 V off, where 0.25 was allowed and predicting no change gives 0.44. That supports a large change's direction, and not its size. The other quantities are unchecked. No measured shift was compared for Hg. No measured shift was compared for Yb.", "limits": "There is no silicon channel, gate metal or fixed charge, and the layer was put at the interface by hand. The potentials have no explicit long-range electrostatics. PET-MAD's energies favour large dipoles more than r²SCAN's do, so it probably exaggerates differences between layers. The slab's free faces can set its gap. The melt's height is fixed by an assumed volume for each oxide, which the added thickness mostly repeats.", "note": "This is one small glass. Its step scatters from glass to glass by 0.6 to 1.2 V, depending on the layer, so only the mean of many is a prediction. A state's shares are of its weight inside VASP's PAW spheres, and another division would give other shares.", "zero_of_the_shifts": "The blank only adds HfO₂ to HfO₂, which should shift nothing, yet its vacuum step lies 0.26 ± 0.05 V from that of the stack with no layer, for an unknown cause. So the zero of these shifts is unsure by about that much, and those from the blank were mostly more negative than the measured ones.", "left_out_of_the_mean_because": "the gap was under 0.2 eV", "r2SCAN": {"vacuum_step_hafnia_less_silica_eV": 1.049, "slab_gap_eV": 0.046, "highest_filled_state_shares": {"Si": 0.0, "O": 0.88, "Hf": 0.07, "Hg": 0.04, "Yb": 0.01}, "lowest_empty_state_shares": {"Si": 0.0, "O": 0.49, "Hf": 0.01, "Hg": 0.49, "Yb": 0.01}, "threshold_shift_V": -1.445, "largest_force_left_eV_per_angstrom": 0.411, "dopants": {"Hg": {"effective_coordination_number": 2.65, "oxygen_bond_angstrom": 2.192, "share_of_its_oxygens_on_Si": 0.82, "share_of_its_oxygens_on_Hf": 0.27}, "Yb": {"effective_coordination_number": 5.5, "oxygen_bond_angstrom": 2.2, "share_of_its_oxygens_on_Si": 0.5, "share_of_its_oxygens_on_Hf": 0.55}}, "Si_O_Si_bridges": 42, "oxygens_on_one_Si": 13, "O_O_bonds": 0}, "structure_from_the_learned_potentials": {"cell_angstrom": [10.5, 10.5, 30.0], "elements": "Si O O Si Si Si Si O O Si Si O Si O O O O O O Si O O Si O O O O Si O Si O Si O O O O O O Si O O O Si O Si O Si Si O Si O Si Si O O Si O O O O O O O Si O Si O O O O O O O O O O Hf O O O O O O Hf Hf O Hf Hf Hf Hf O Hf O O Hf Hf Hf O O O O O O Hf Hf O O O O O O O Hf O O Hf O O O O O Hf O Hf O O O O O O O Hf O Hf O Hf Hf O O O Hf O Hf Hf Hg O Yb Hg O O O O Hg O O Yb O Hg O Yb O Yb", "tags": "111001111100101010001101100110101000101010111000011100101001101101110101111211211211111112111211211121221121112122111221211122121221121121112211111111111111111111", "positions_angstrom": [[8.961, 0.374, 14.023], [4.97, 4.893, 10.411], [3.81, 8.083, 18.796], [3.596, 3.694, 6.717], [5.059, 10.08, 8.537], [7.583, 5.649, 13.455], [2.088, 4.762, 12.8], [9.373, 10.406, 12.484], [7.585, 3.227, 11.332], [2.5, 8.882, 13.401], [6.963, 6.134, 8.304], [6.933, 4.547, 8.595], [8.945, 10.264, 10.938], [4.485, 0.013, 5.326], [6.089, 5.73, 12.714], [4.47, 0.942, 7.841], [2.119, 3.138, 12.874], [0.477, 1.61, 7.984], [4.698, 9.013, 7.389], [1.615, 8.083, 7.176], [3.462, 5.543, 12.467], [10.246, 5.804, 9.455], [4.222, 6.594, 6.67], [9.982, 3.461, 10.855], [7.664, 0.742, 10.846], [10.227, 4.294, 7.326], [6.672, 10.283, 8.703], [4.775, 9.518, 11.49], [5.033, 2.165, 14.848], [5.058, 1.201, 6.323], [8.92, 4.913, 12.825], [3.952, 9.093, 5.925], [10.092, 0.108, 9.848], [4.401, 7.62, 5.389], [2.312, 8.982, 5.967], [0.42, 6.954, 7.103], [1.191, 8.113, 12.717], [8.428, 6.353, 7.602], [5.424, 3.937, 9.182], [5.656, 6.439, 7.412], [3.641, 8.621, 12.242], [4.059, 3.789, 8.264], [5.476, 3.628, 14.304], [4.961, 3.448, 12.701], [7.297, 2.15, 10.171], [4.502, 2.638, 5.873], [7.608, 0.792, 7.804], [0.862, 3.185, 7.801], [8.03, 2.126, 8.676], [7.375, 7.765, 11.071], [1.448, 5.029, 14.316], [0.461, 4.584, 10.284], [9.959, 5.845, 7.842], [2.048, 3.235, 6.701], [8.586, 8.734, 10.593], [10.395, 0.1, 8.238], [6.952, 6.918, 9.738], [1.39, 3.783, 9.228], [3.802, 5.15, 6.068], [4.361, 9.621, 9.893], [4.857, 0.479, 12.076], [8.996, 0.065, 7.375], [4.484, 4.715, 14.958], [4.887, 4.939, 12.019], [0.916, 9.347, 7.977], [8.982, 3.461, 12.139], [5.753, 2.46, 9.763], [6.13, 8.655, 11.545], [6.688, 1.162, 6.488], [1.166, 5.275, 11.557], [2.917, 7.122, 7.585], [7.998, 7.062, 12.407], [3.999, 10.12, 20.881], [1.501, 3.627, 20.089], [6.23, 5.573, 18.815], [6.872, 0.246, 24.674], [7.886, 2.676, 16.105], [9.56, 9.866, 19.704], [8.802, 6.022, 23.033], [1.406, 4.729, 17.508], [7.699, 1.175, 14.642], [10.066, 3.982, 22.292], [7.069, 3.94, 14.221], [4.334, 1.272, 16.729], [10.136, 4.105, 18.303], [6.022, 7.724, 16.573], [2.681, 9.848, 19.323], [5.242, 6.845, 20.116], [0.45, 2.368, 21.275], [5.4, 5.822, 23.543], [9.237, 7.518, 20.85], [5.704, 2.406, 21.825], [7.09, 10.046, 18.472], [3.713, 9.414, 23.501], [5.867, 10.293, 19.941], [0.012, 5.927, 21.715], [7.739, 7.6, 22.327], [4.678, 3.092, 20.24], [2.583, 10.141, 17.277], [0.807, 7.674, 17.401], [6.784, 4.824, 24.517], [9.512, 2.437, 13.232], [0.504, 7.523, 22.797], [5.632, 9.865, 23.483], [2.181, 6.527, 18.71], [6.479, 8.406, 20.599], [7.546, 2.689, 22.584], [6.344, 6.083, 21.728], [6.728, 4.334, 16.657], [3.92, 7.438, 21.449], [2.124, 2.486, 22.418], [1.3, 8.332, 19.806], [2.876, 0.557, 22.246], [6.198, 7.893, 23.653], [2.779, 8.13, 14.802], [9.746, 7.723, 18.778], [3.566, 5.511, 19.739], [6.518, 0.278, 21.866], [4.758, 4.109, 22.52], [8.469, 8.092, 17.34], [3.646, 6.554, 24.045], [3.059, 4.144, 21.183], [8.815, 0.873, 16.97], [8.516, 1.027, 18.87], [8.681, 9.28, 22.945], [10.025, 0.814, 22.388], [9.813, 3.468, 16.271], [9.037, 2.41, 24.623], [0.334, 5.892, 19.633], [1.973, 5.648, 22.011], [4.593, 1.3, 23.07], [3.136, 4.331, 16.395], [2.51, 2.4, 15.745], [8.314, 0.938, 23.504], [9.012, 5.776, 18.038], [10.335, 9.349, 21.613], [8.438, 4.065, 23.718], [10.397, 0.783, 14.726], [1.635, 0.658, 20.48], [4.406, 0.458, 18.621], [2.596, 7.681, 22.801], [1.591, 9.612, 22.549], [6.078, 3.487, 18.537], [7.332, 6.28, 16.893], [0.946, 6.666, 15.589], [8.597, 9.372, 14.657], [4.043, 8.317, 16.521], [9.773, 7.98, 13.509], [7.913, 6.306, 14.905], [8.155, 3.136, 18.253], [6.267, 1.826, 17.158], [3.249, 6.297, 16.962], [1.673, 7.907, 10.373], [2.382, 10.466, 13.666], [5.06, 10.139, 15.901], [3.639, 1.591, 13.278], [6.748, 1.77, 19.925], [0.974, 10.387, 16.135], [4.242, 3.3, 17.599], [0.615, 2.833, 14.642], [10.012, 2.303, 19.494], [7.218, 9.694, 16.35]]}, "structure_after_r2SCAN": {"cell_angstrom": [10.5, 10.5, 30.0], "elements": "Si O O Si Si Si Si O O Si Si O Si O O O O O O Si O O Si O O O O Si O Si O Si O O O O O O Si O O O Si O Si O Si Si O Si O Si Si O O Si O O O O O O O Si O Si O O O O O O O O O O Hf O O O O O O Hf Hf O Hf Hf Hf Hf O Hf O O Hf Hf Hf O O O O O O Hf Hf O O O O O O O Hf O O Hf O O O O O Hf O Hf O O O O O O O Hf O Hf O Hf Hf O O O Hf O Hf Hf Hg O Yb Hg O O O O Hg O O Yb O Hg O Yb O Yb", "tags": "111001111100101010001101100110101000101010111000011100101001101101110101111211211211111112111211211121221121112122111221211122121221121121112211111111111111111111", "positions_angstrom": [[9.152, 0.502, 13.991], [4.973, 4.896, 10.408], [3.969, 8.054, 18.772], [3.596, 3.694, 6.717], [5.059, 10.08, 8.537], [7.648, 5.618, 13.454], [2.162, 4.803, 12.773], [9.494, 10.402, 12.471], [7.625, 3.234, 11.328], [2.622, 8.863, 13.424], [6.963, 6.134, 8.304], [6.933, 4.547, 8.595], [8.994, 10.265, 10.96], [4.485, 0.013, 5.326], [6.165, 5.761, 12.674], [4.47, 0.942, 7.841], [2.178, 3.186, 12.806], [0.477, 1.61, 7.984], [4.698, 9.013, 7.389], [1.615, 8.083, 7.176], [3.531, 5.59, 12.464], [10.318, 5.853, 9.447], [4.222, 6.594, 6.67], [10.014, 3.495, 10.856], [7.714, 0.743, 10.85], [10.227, 4.294, 7.326], [6.672, 10.283, 8.703], [4.817, 9.525, 11.476], [5.177, 2.133, 14.812], [5.058, 1.201, 6.323], [9.015, 4.913, 12.816], [3.952, 9.093, 5.925], [10.13, 0.097, 9.845], [4.401, 7.62, 5.389], [2.312, 8.982, 5.967], [0.42, 6.954, 7.103], [1.228, 8.156, 12.788], [8.428, 6.353, 7.602], [5.427, 3.93, 9.189], [5.656, 6.439, 7.412], [3.637, 8.592, 12.137], [4.059, 3.789, 8.264], [5.588, 3.612, 14.3], [5.023, 3.467, 12.701], [7.31, 2.146, 10.183], [4.502, 2.638, 5.873], [7.608, 0.792, 7.804], [0.862, 3.185, 7.801], [8.03, 2.126, 8.676], [7.418, 7.762, 11.076], [1.46, 5.092, 14.225], [0.492, 4.599, 10.282], [9.959, 5.845, 7.842], [2.048, 3.235, 6.701], [8.621, 8.743, 10.585], [10.395, 0.1, 8.238], [6.983, 6.928, 9.731], [1.39, 3.783, 9.228], [3.802, 5.15, 6.068], [4.373, 9.603, 9.887], [4.872, 0.478, 12.078], [8.996, 0.065, 7.375], [4.604, 4.692, 14.972], [4.952, 4.958, 12.023], [0.916, 9.347, 7.977], [9.016, 3.455, 12.147], [5.766, 2.457, 9.776], [6.174, 8.66, 11.554], [6.688, 1.162, 6.488], [1.263, 5.338, 11.491], [2.917, 7.122, 7.585], [8.081, 7.043, 12.376], [4.185, 10.076, 20.826], [1.664, 3.622, 20.045], [6.422, 5.504, 18.768], [7.063, 0.219, 24.608], [8.067, 2.639, 16.133], [9.786, 9.841, 19.659], [8.993, 5.995, 22.968], [1.567, 4.692, 17.484], [7.856, 1.247, 14.626], [10.257, 3.955, 22.227], [7.162, 3.994, 14.164], [4.554, 1.199, 16.696], [10.328, 4.123, 18.341], [6.201, 7.688, 16.661], [2.869, 9.836, 19.281], [5.449, 6.792, 20.078], [0.633, 2.342, 21.254], [5.591, 5.795, 23.478], [9.431, 7.503, 20.807], [5.895, 2.39, 21.791], [7.326, 10.02, 18.496], [3.904, 9.386, 23.436], [6.051, 10.257, 19.923], [0.189, 5.9, 21.682], [7.93, 7.573, 22.262], [4.856, 3.068, 20.199], [2.784, 10.138, 17.23], [1.018, 7.674, 17.422], [6.976, 4.796, 24.452], [9.585, 2.409, 13.203], [0.696, 7.496, 22.732], [5.823, 9.838, 23.418], [2.378, 6.528, 18.739], [6.654, 8.368, 20.537], [7.737, 2.662, 22.518], [6.55, 6.047, 21.653], [6.921, 4.281, 16.628], [4.145, 7.389, 21.413], [2.315, 2.458, 22.353], [1.518, 8.307, 19.8], [3.068, 0.53, 22.181], [6.389, 7.866, 23.588], [2.965, 8.059, 14.764], [9.935, 7.718, 18.766], [3.768, 5.488, 19.722], [6.709, 0.251, 21.801], [4.949, 4.082, 22.455], [8.66, 8.052, 17.311], [3.837, 6.527, 23.98], [3.232, 4.104, 21.157], [9.003, 0.869, 16.97], [8.713, 0.987, 18.869], [8.872, 9.252, 22.879], [10.216, 0.787, 22.323], [9.954, 3.479, 16.28], [9.228, 2.382, 24.558], [0.528, 5.897, 19.598], [2.164, 5.621, 21.946], [4.784, 1.273, 23.004], [3.308, 4.288, 16.451], [2.633, 2.466, 15.619], [8.506, 0.911, 23.439], [9.2, 5.766, 18.034], [10.522, 9.319, 21.593], [8.63, 4.038, 23.653], [10.597, 0.886, 14.691], [1.854, 0.664, 20.418], [4.63, 0.379, 18.566], [2.787, 7.654, 22.736], [1.782, 9.585, 22.484], [6.233, 3.41, 18.538], [7.508, 6.244, 16.936], [1.092, 6.618, 15.638], [8.798, 9.512, 14.717], [4.21, 8.268, 16.536], [9.751, 7.886, 13.738], [8.025, 6.33, 14.883], [8.32, 3.134, 18.266], [6.46, 1.772, 17.141], [3.406, 6.261, 16.959], [1.577, 7.76, 10.669], [2.539, 10.438, 13.694], [5.263, 10.074, 15.885], [3.686, 1.641, 13.294], [6.927, 1.745, 19.887], [1.124, 10.45, 16.142], [4.422, 3.207, 17.574], [0.714, 2.941, 14.648], [10.165, 2.306, 19.48], [7.396, 9.643, 16.401]]}, "run_times": ["melt and quench of 2 cells with the learned potential PET-MAD, 64 runs (162 atoms): 2,066 to 5,110 s each on 4 vCPUs (AMD EPYC, Intel Xeon).", "r²SCAN relaxation in VASP, 114 runs (162 atoms): 1,235 to 19,064 s each on 16 vCPUs (AMD EPYC, Intel Xeon).", "HSE06 single point in VASP, 3 runs (162 atoms): 1,603 to 1,974 s each on 16 vCPUs (AMD EPYC)."]}